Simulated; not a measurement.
{"formula": "YFeF6", "space_group": "C2/m", "property": "electric field gradients and quadrupole couplings", "method": {"name": "r²SCAN+U+rVV10 (U = 2.5 eV on Fe)", "program": "dft", "known_error": "In our tests on 74 crystals, none a known magnet or with a U, 83 quadrupole couplings lay typically 10% from the measured ones, but small ones can be far off, and in four salts with nearly degenerate d orbitals Fe's Mössbauer splittings were mostly 1.6 to 3 times too large."}, "notes": ["The gradients are for atoms at rest. Vzz is the tensor's principal value of largest size. A site's number counts its element's sites in the structure's order.", "The gradients are those of the magnetic state, whose order, uneven filling of the orbitals or slight distortion can give a site a gradient or an asymmetry that the structure's symmetry forbids. Where it makes a site's atoms differ, the largest is given.", "The remaining notes are on the crystal's structure and ground state.", "In our tests on five chlorides and bromides, the gap in r²SCAN with a U was up to 1.5 eV too narrow. We have tested no fluoride, whose gap may be several eV too narrow.", "r²SCAN+U+rVV10 can choose the wrong magnetic order, or give one to a crystal that really has none."], "caution": "The crystal's structure or ground state is in some doubt; see the notes after the results.", "values": {"sites": {"Y": {"Vzz_1e21_V_per_m2": 12.5, "asymmetry": 0.45}, "Fe": {"Vzz_1e21_V_per_m2": 3.62, "asymmetry": 0.15}, "F1": {"Vzz_1e21_V_per_m2": 8.4, "asymmetry": 0.18, "Vzz_axis": "towards a neighbouring Fe"}, "F2": {"Vzz_1e21_V_per_m2": 5.74, "asymmetry": 0.66, "Vzz_axis": "at 13° to its shortest bond (to Fe)"}}}, "structure": {"cell": {"a": 5.307, "b": 7.851, "c": 5.104, "beta": 101.34}, "sites": [["Y", "2a", 0, 0, 0], ["Fe", "2d", 0, 0.5, 0.5], ["F", "4i", 0.2269, 0, 0.6941], ["F", "8j", 0.195, 0.3395, 0.7552]], "relaxed_in": "r²SCAN+U+rVV10 (U = 2.5 eV on Fe)", "starting_structure": "a calculated one from the Alexandria database"}, "ground_state": {"method": "r²SCAN+U+rVV10", "program": "dft", "energy_above_hull_meV_per_atom": 133, "magnetic_order": "antiferromagnetic"}, "notes_on_the_results": {"notes": ["By Löwdin's projections, F1's p orbital along the axis of Vzz holds 1.82 electrons, and the two across it 1.92 each on average; F2's p orbital along the axis of Vzz holds 1.84 electrons, and the two across it 1.91 each on average. These counts move charge from anions to cations, so they compare only between sites with like neighbours, and to about 0.03 electron. In our tests an imbalance of under 0.2 electron followed the gradient poorly.", "The remaining notes are on the crystal's structure and ground state.", "Another structure of this formula, one from Alexandria in space group Fm-3m, lies 39 meV per atom below the crystal."]}, "run_times": {"this_property": ["r²SCAN+U+rVV10 single point with electric field gradients (16 atoms, 196 k-points, spin-polarised): 21 s on 16 vCPUs (Intel Xeon).", "r²SCAN+U+rVV10 single point (16 atoms, 196 k-points, spin-polarised): 31 s on 16 vCPUs (Intel Xeon).", "Together these used 14 vCPU-minutes."]}}